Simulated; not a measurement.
{"formula": "Sc2SnTe", "space_group": "I4_1/amd", "property": "Mössbauer parameters", "of": {"nucleus": "119Sn"}, "method": {"name": "r²SCAN+rVV10", "program": "dft", "known_error": "In our tests its isomer shifts missed 27 measured ones by 0.12 mm/s on average, and its splittings were typically a quarter off, and too large for tin(II)."}, "notes": ["The parameters are for atoms at rest. Velocities are for the γ ray of 23.87 keV. The splitting has the sign of eQVzz, for the excited level's tabulated quadrupole moment Q of −132 mb (Stone, IAEA, INDC(NDS)-0833, 2021).", "The isomer shift is against CaSnO₃ or SnO₂, from the density at the nucleus by a straight line that is fitted to the measured shifts of 27 sites. How well it ranks similar crystals hasn't been tested.", "Spin–orbit coupling is left out, which can move the gradients at and beside Sn and Te. In our tests it moved some heavy elements' by next to nothing, and Bi's in Bi₂Se₃ by over half."], "structure": {"origin_choice": 2, "cell": {"a": 5.866, "c": 11.772}, "sites": [["Sc", "8e", 0, 0.25, 0.1204], ["Sn", "4a", 0, 0.75, 0.125], ["Te", "4b", 0, 0.25, 0.375]], "relaxed_in": "r²SCAN+rVV10", "starting_structure": "a calculated one from the Alexandria database"}, "values": {"sites": {"Sn": {"isomer_shift_mm_per_s": 1.91, "quadrupole_splitting_mm_per_s": 0.16, "Vzz_1e21_V_per_m2": -1.88, "asymmetry": 0, "Vzz_axis": "along c (towards a neighbouring Sc)"}}}, "ground_state": {"method": "r²SCAN+rVV10", "program": "dft", "energy_above_hull_meV_per_atom": 36, "magnetic_order": "none"}, "notes_on_the_results": {"notes": ["By Löwdin's projections, Sn's valence shell holds 1.49 s and 3.48 p electrons, of which the p orbital along the axis of Vzz holds 1.17 electrons, and the two across it 1.16 each on average. These counts move charge from anions to cations, so they compare only between sites with like neighbours, and to about 0.03 electron. In our tests an imbalance of under 0.2 electron followed the gradient poorly. In a few test crystals an s electron was worth about +3.6 mm/s of shift, and a p electron −0.4."]}, "run_times": {"this_property": ["r²SCAN+rVV10 single point with electric field gradients, 2 runs (8 atoms): 9 s (972 k-points) and 12 s (2,025 k-points) on 16 vCPUs (AMD EPYC).", "r²SCAN+rVV10 single point (8 atoms, 432 k-points): 22 s on 4 vCPUs (AMD EPYC).", "Together these used 7.1 vCPU-minutes."]}}